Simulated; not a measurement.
{"formula": "SrNi2O4", "space_group": "P2_1/m", "property": "phonon spectrum", "method": {"name": "harmonic phonons by finite displacements in r²SCAN+U", "program": "The DFT code for the forces and phonopy 4.13 for the interpolation, with our own scripts for the force constants and sums", "known_error": "In our tests of r²SCAN on magnetic insulators, mostly with a U, the highest optical frequency at Γ, without any longitudinal shift, was typically 1% from the measured one and at worst 35% (17 crystals), and the entropy, which lacks the spins' part, up to 22% too low (4)."}, "notes": ["The force constants are from frozen waves at 8 distinct wavevectors, on a superlattice that is at least 9 Å across.", "The LO–TO splitting is from Born charges and ε∞ found by perturbation theory with PBEsol+U, on the crystal as relaxed in PBEsol+U, with a U of 6.2 eV on Ni, so the longitudinal modes and the highest frequency are less sure than the rest.", "The optical frequencies at Γ are without the shift of the longitudinal modes.", "On a superlattice under 10 Å across the displacements may be off by 5% or more, since it has few of the long waves on which they rest.", "The sums over the modes are given whether or not the crystal survives to each temperature, and leave out anharmonicity, thermal expansion and the spins' part.", "An instability between the calculated wavevectors could be missed, as could a weak one to a uniform strain.", "The Debye temperature is that of a Debye spectrum with the same mean frequency, and can lie far from the usual one, which rests on the sound waves.", "The dispersion's lines are in the reciprocal axes of the conventional cell, and run from Γ up to the wave that doubles the primitive cell. A point with * is interpolated, which is least sure for the lowest branches, and can make a real mode imaginary. At ζ = 0 the longitudinal modes have their shift for that direction. On a superlattice under 10 Å across, a low mode with * can be off by half or more, as one was in our test of HfVGe.", "Wavevectors q are in the reciprocal axes of the conventional cell.", "The remaining notes are on the crystal's structure and ground state.", "In our tests on oxides, the gap in r²SCAN with a U missed measured ones by 0.5 eV on average, and was about as often too wide as too narrow.", "r²SCAN+U can choose the wrong magnetic order, or give one to a crystal that really has none.", "With a U, an order of the d orbitals can distort a crystal far more than it really does."], "caution": "Some of these results are doubtful; see the notes after them.", "values": {"has_imaginary_modes": false, "highest_frequency_cm-1": 667, "optical_frequencies_at_gamma_cm-1": [51, 64, 73, 78, 87, 119, 141, 143, 147, 149, 155, 160, 169, 209, 209, 215, 219, 224, 228, 233, 239, 239, 239, 249, 252, 264, 270, 271, 271, 291, 294, 294, 296, 336, 338, 352, 360, 364, 367, 368, 377, 387, 390, 391, 391, 394, 396, 410, 414, 415, 421, 424, 427, 454, 456, 475, 485, 512, 516, 518, 519, 520, 526, 532, 540, 544, 546, 546, 550, 552, 556, 564, 577, 592, 604, 611, 615, 618, 619, 631, 666], "highest_longitudinal_frequency_at_gamma_cm-1": 667, "frequencies_at_zone_boundary_cm-1": {"q = (0, 1/2, 0)": [31, 31, 40, 40, 74, 74, 98, 98, 110, 110, 144, 144, 150, 150, 154, 154, 220, 220, 221, 221, 229, 229, 238, 238, 249, 249, 251, 251, 267, 267, 283, 283, 292, 292, 295, 295, 337, 337, 356, 356, 365, 365, 375, 375, 388, 388, 393, 393, 394, 394, 412, 412, 418, 418, 426, 426, 455, 455, 481, 481, 515, 515, 518, 518, 522, 522, 537, 537, 545, 545, 549, 549, 554, 554, 578, 578, 598, 598, 613, 613, 619, 619, 666, 666], "q = (1/2, 0, 1/2)": [63, 67, 81, 82, 112, 132, 136, 139, 141, 144, 145, 148, 180, 181, 190, 190, 190, 193, 197, 203, 204, 208, 211, 213, 215, 217, 218, 226, 249, 249, 273, 274, 282, 282, 294, 294, 302, 304, 307, 308, 331, 337, 338, 344, 382, 394, 410, 414, 417, 418, 420, 425, 446, 456, 456, 468, 475, 476, 486, 486, 502, 510, 517, 518, 520, 521, 528, 528, 537, 548, 549, 553, 560, 561, 570, 570, 588, 605, 606, 619, 620, 624, 640, 642], "q = (1/2, 1/2, 1/2)": [65, 65, 81, 81, 119, 119, 126, 126, 158, 158, 161, 161, 170, 170, 184, 184, 191, 191, 198, 198, 209, 209, 212, 212, 215, 215, 225, 225, 249, 249, 273, 273, 282, 282, 294, 294, 304, 304, 306, 306, 334, 334, 341, 341, 388, 388, 413, 413, 416, 416, 423, 423, 450, 450, 467, 467, 476, 476, 481, 481, 506, 506, 519, 519, 520, 520, 525, 525, 544, 544, 551, 551, 563, 563, 569, 569, 594, 594, 611, 611, 630, 630, 637, 637], "q = (1/2, 0, 0)": [75, 77, 106, 106, 114, 114, 126, 127, 139, 144, 153, 157, 159, 165, 166, 166, 183, 188, 188, 203, 217, 221, 224, 227, 237, 237, 240, 241, 245, 246, 259, 261, 262, 267, 308, 311, 320, 320, 327, 331, 334, 342, 354, 356, 377, 380, 383, 385, 404, 410, 434, 437, 441, 442, 448, 451, 470, 484, 494, 499, 501, 518, 519, 520, 521, 532, 534, 534, 540, 543, 546, 555, 558, 563, 567, 575, 583, 600, 617, 620, 626, 629, 645, 645], "q = (0, 0, 1/2)": [76, 76, 81, 84, 89, 95, 124, 127, 130, 139, 140, 141, 154, 154, 163, 165, 172, 180, 190, 193, 194, 195, 214, 215, 246, 251, 253, 258, 260, 261, 271, 272, 290, 300, 305, 311, 336, 340, 342, 349, 352, 356, 361, 370, 385, 387, 395, 403, 406, 410, 411, 416, 419, 425, 443, 449, 460, 471, 474, 476, 507, 512, 513, 518, 521, 522, 523, 530, 535, 549, 550, 556, 557, 561, 569, 592, 594, 602, 603, 623, 627, 627, 637, 651], "q = (1/2, 1/2, 0)": [76, 76, 107, 107, 114, 114, 126, 126, 145, 145, 155, 155, 157, 157, 166, 166, 188, 188, 195, 195, 221, 221, 225, 225, 236, 236, 241, 241, 245, 245, 259, 259, 265, 265, 309, 309, 320, 320, 330, 330, 336, 336, 355, 355, 381, 381, 383, 383, 406, 406, 436, 436, 440, 440, 449, 449, 479, 479, 493, 493, 511, 511, 520, 520, 528, 528, 533, 533, 539, 539, 554, 554, 560, 560, 570, 570, 591, 591, 619, 619, 633, 633, 640, 640], "q = (0, 1/2, 1/2)": [79, 79, 84, 84, 106, 106, 115, 115, 130, 130, 139, 139, 152, 152, 159, 159, 180, 180, 186, 186, 206, 206, 213, 213, 251, 251, 252, 252, 261, 261, 272, 272, 295, 295, 308, 308, 338, 338, 345, 345, 354, 354, 365, 365, 386, 386, 398, 398, 409, 409, 414, 414, 422, 422, 445, 445, 467, 467, 473, 473, 509, 509, 517, 517, 520, 520, 526, 526, 541, 541, 553, 553, 564, 564, 575, 575, 597, 597, 614, 614, 630, 630, 644, 644]}, "dispersion_cm-1": {"(ζ, 0, 0)": {"ζ = 0": [0, 0, 0, 51, 64, 73, 79, 87, 123, 141, 143, 147, 150, 155, 160, 169, 209, 209, 215, 219, 224, 228, 233, 239, 239, 242, 249, 253, 264, 270, 271, 272, 291, 294, 294, 296, 336, 338, 352, 360, 364, 367, 368, 379, 387, 391, 391, 391, 394, 396, 409, 414, 415, 422, 424, 427, 454, 456, 475, 485, 512, 516, 519, 520, 526, 526, 532, 544, 546, 546, 550, 551, 552, 557, 564, 586, 592, 604, 611, 615, 618, 631, 646, 667], "ζ = 1/4*": [42, 57, 70, 90, 92, 99, 104, 134, 136, 139, 144, 148, 152, 157, 166, 168, 187, 198, 207, 209, 215, 219, 221, 224, 229, 232, 232, 237, 245, 249, 288, 292, 293, 297, 311, 315, 319, 325, 336, 341, 346, 352, 357, 360, 372, 377, 385, 391, 398, 404, 422, 428, 429, 434, 448, 460, 465, 469, 474, 478, 508, 517, 519, 523, 525, 527, 531, 540, 544, 548, 550, 554, 558, 559, 562, 573, 594, 608, 611, 623, 626, 629, 644, 648], "ζ = 1/2": [75, 77, 106, 106, 114, 114, 126, 127, 139, 144, 153, 157, 159, 165, 166, 166, 183, 188, 188, 203, 217, 221, 224, 227, 237, 237, 240, 241, 245, 246, 259, 261, 262, 267, 308, 311, 320, 320, 327, 331, 334, 342, 354, 356, 377, 380, 383, 385, 404, 410, 434, 437, 441, 442, 448, 451, 470, 484, 494, 499, 501, 518, 519, 520, 521, 532, 534, 534, 540, 543, 546, 555, 558, 563, 567, 575, 583, 600, 617, 620, 626, 629, 645, 645]}, "(0, ζ, 0)": {"ζ = 0": [0, 0, 0, 51, 64, 73, 78, 87, 119, 141, 143, 147, 149, 155, 161, 169, 209, 212, 215, 224, 228, 233, 237, 239, 239, 249, 252, 252, 264, 270, 271, 291, 294, 294, 296, 296, 336, 338, 352, 360, 364, 367, 372, 377, 387, 390, 391, 392, 394, 396, 409, 414, 415, 421, 424, 427, 454, 456, 477, 485, 512, 517, 518, 519, 520, 526, 533, 540, 544, 546, 546, 550, 552, 556, 577, 577, 592, 604, 611, 615, 618, 619, 656, 666], "ζ = 1/4*": [16, 20, 44, 51, 59, 68, 77, 98, 117, 135, 143, 148, 149, 151, 153, 159, 214, 217, 220, 224, 226, 232, 237, 239, 242, 250, 251, 251, 265, 269, 274, 291, 292, 294, 295, 295, 336, 338, 353, 359, 364, 366, 373, 376, 388, 389, 392, 392, 394, 396, 410, 414, 416, 420, 425, 427, 455, 456, 478, 484, 513, 517, 518, 518, 521, 525, 534, 539, 545, 545, 547, 550, 552, 556, 577, 577, 594, 602, 612, 614, 618, 619, 660, 667], "ζ = 1/2": [31, 31, 40, 40, 74, 74, 98, 98, 110, 110, 144, 144, 150, 150, 154, 154, 220, 220, 221, 221, 229, 229, 238, 238, 249, 249, 251, 251, 267, 267, 283, 283, 292, 292, 295, 295, 337, 337, 356, 356, 365, 365, 375, 375, 388, 388, 393, 393, 394, 394, 412, 412, 418, 418, 426, 426, 455, 455, 481, 481, 515, 515, 518, 518, 522, 522, 537, 537, 545, 545, 549, 549, 554, 554, 578, 578, 598, 598, 613, 613, 619, 619, 666, 666]}, "(0, 0, ζ)": {"ζ = 0": [0, 0, 0, 51, 64, 73, 86, 87, 120, 141, 143, 147, 149, 155, 160, 169, 209, 209, 215, 219, 224, 228, 233, 239, 239, 239, 249, 258, 264, 270, 271, 272, 291, 294, 294, 296, 336, 338, 352, 364, 364, 367, 368, 379, 387, 390, 391, 391, 396, 400, 409, 414, 415, 424, 427, 434, 454, 456, 475, 485, 512, 516, 518, 520, 521, 526, 532, 544, 545, 546, 546, 550, 552, 564, 567, 586, 592, 604, 611, 615, 618, 631, 633, 667], "ζ = 1/4*": [29, 51, 74, 77, 88, 94, 101, 104, 126, 128, 134, 142, 144, 154, 162, 164, 188, 198, 198, 202, 207, 222, 233, 237, 243, 244, 248, 250, 256, 262, 276, 281, 289, 296, 303, 305, 335, 341, 343, 353, 359, 362, 367, 374, 383, 387, 392, 397, 397, 404, 413, 418, 424, 427, 434, 440, 458, 464, 473, 482, 508, 513, 516, 518, 520, 526, 531, 535, 539, 543, 548, 554, 556, 564, 573, 586, 593, 603, 606, 620, 621, 629, 638, 656], "ζ = 1/2": [76, 76, 81, 84, 89, 95, 124, 127, 130, 139, 140, 141, 154, 154, 163, 165, 172, 180, 190, 193, 194, 195, 214, 215, 246, 251, 253, 258, 260, 261, 271, 272, 290, 300, 305, 311, 336, 340, 342, 349, 352, 356, 361, 370, 385, 387, 395, 403, 406, 410, 411, 416, 419, 425, 443, 449, 460, 471, 474, 476, 507, 512, 513, 518, 521, 522, 523, 530, 535, 549, 550, 556, 557, 561, 569, 592, 594, 602, 603, 623, 627, 627, 637, 651]}}, "density_of_states": {"bin_width_cm-1": 40, "percent_of_modes": [0, 3, 5, 9, 6, 9, 6, 6, 7, 6, 7, 6, 6, 11, 6, 6, 2]}, "mean_frequency_cm-1": 357, "mean_frequency_by_element_cm-1": {"Sr": 142, "Ni": 301, "O": 438}, "debye_temperature_of_the_mean_frequency_K": 685, "widest_gap_cm-1": 0, "zero_point_energy_meV_per_atom": 66.4, "vibrational_free_energy_meV_per_atom": {"50 K": 66, "100 K": 65, "200 K": 57, "298 K": 42, "600 K": -42, "1000 K": -208}, "vibrational_entropy_J_per_K_mol_atoms": {"50 K": 1.0, "100 K": 4.1, "200 K": 11.6, "298 K": 18.4, "600 K": 33.5, "1000 K": 45.6}, "isochoric_heat_capacity_J_per_K_mol_atoms": {"50 K": 2.3, "100 K": 7.0, "200 K": 14.9, "298 K": 19.1, "600 K": 23.2, "1000 K": 24.3}, "isochoric_specific_heat_at_298_K_J_per_g_K": 0.498, "mean_on_site_force_constant_N_per_m": {"Sr": 127, "Ni": 388, "O": 199}, "rms_displacement_along_one_axis_at_298_K_Å": {"Sr": 0.086, "Ni": 0.062, "O": 0.078}, "rms_displacement_along_one_axis_at_0_K_Å": {"Sr": 0.04, "Ni": 0.035, "O": 0.054}, "rms_displacement_by_axis_at_298_K_Å": {"Sr": {"a": 0.09, "b": 0.069, "c": 0.098}, "Ni": {"a": 0.056, "b": 0.068, "c": 0.062}, "O": {"a": 0.073, "b": 0.08, "c": 0.08}}}, "structure": {"cell": {"a": 4.979, "b": 11.416, "c": 5.923, "beta": 90.42}, "sites": [["Sr", "2e", 0.1245, 0.25, 0.2922], ["Sr", "2e", 0.5392, 0.25, 0.8], ["Ni", "2a", 0, 0, 0], ["Ni", "2c", 0, 0, 0.5], ["Ni", "4f", 0.4991, 0.0062, 0.2523], ["O", "4f", 0.1782, 0.5829, 0.2769], ["O", "4f", 0.1824, 0.5906, 0.7809], ["O", "4f", 0.3199, 0.0949, 0.0288], ["O", "4f", 0.3239, 0.0925, 0.5338]], "relaxed_in": "r²SCAN+U (U = 2.4 eV on Ni)", "starting_structure": "a guess, made by putting other elements into a known structure and scaling its cell"}, "ground_state": {"method": "r²SCAN+U", "program": "dft", "energy_above_hull_meV_per_atom": 57, "magnetic_order": "ferromagnetic", "kind_of_order_is_decided_in_this_method": false}, "notes_on_the_results": {"notes": ["The zone's boundary is listed only where a wave doubles the cell. The softest mode there has 46% of its kinetic energy on Ni, 30% on Sr and 24% on O, and moves the atoms mostly along c.", "The spectrum has no gap wider than 6 cm⁻¹.", "The forces are those of its calculated ferromagnetic order at 0 K.", "Its d or f orbitals are ordered, and how its modes split depends on which of their states the search found.", "The remaining notes are on the crystal's structure and ground state.", "The crystal's relaxation began in space group Pmmn with 28 atoms in the primitive cell, and didn't keep that symmetry.", "The magnetic order is undecided, since the lowest states are too close to rank with confidence.", "The gap depends on the order: in r²SCAN+U and on the same k-points, another state, with opposed spins and no net moment, has a gap that is 0.11 eV wider."]}, "run_times": {"this_property": ["r²SCAN+U single point, 204 runs (spin-polarised): from 75 s (28 atoms, 192 k-points) to 7.3 min (56 atoms, 96 k-points) on 16 vCPUs (AMD EPYC), summing to 14 h.", "PBEsol+U single point, 2 runs (28 atoms, 24 k-points, spin-polarised): 29 to 30 s each on 4 vCPUs (AMD EPYC).", "PBEsol+U single point, 2 runs (28 atoms, spin-polarised): 30 s (120 k-points) and 31 s (128 k-points) on 16 vCPUs (AMD EPYC).", "PBEsol+U search for the lowest filling of the orbitals (28 atoms, 8 k-points, spin-polarised, light settings): 37 s on 4 vCPUs (AMD EPYC).", "PBEsol+U relaxation (28 atoms, 60 k-points, spin-polarised, 7 steps): 36 s on 16 vCPUs (AMD EPYC).", "PBEsol+U single point with band energies, 3 runs (28 atoms, 120 k-points, spin-polarised): from 28 s (bands at 10 k-points) to 72 s (bands at 152 k-points) on 16 vCPUs (AMD EPYC), summing to 2.2 min.", "PBEsol+U DFPT permittivity and Born charges with their ground state (28 atoms, 120 k-points, further k-points of its own for the field's response, spin-polarised): 6.5 min on 16 vCPUs (AMD EPYC).", "phonopy, phonon spectrum and thermal properties from given force constants (28 atoms): 8 s on 4 vCPUs (AMD EPYC).", "phonopy, phonon density of states from given force constants (28 atoms): 4 s on 4 vCPUs (AMD EPYC).", "phonopy, phonon dispersion from given force constants (28 atoms): 2 s on 4 vCPUs (AMD EPYC).", "Together these used 220 vCPU-hours."]}}